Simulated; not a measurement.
{"formula": "Sn4TeS3", "space_group": "Pm", "property": "lattice thermal conductivity", "of": {"temperature_K": 300}, "method": {"name": "the phonons' Boltzmann equation with three-phonon, four-phonon and isotope scattering, and wave-like tunnelling between branches, on forces from r²SCAN+rVV10", "program": "The DFT code, phono3py 4.13 and FourPhonon 1.3, with our own scripts for the force constants", "known_error": "In our test of r²SCAN+rVV10 near 300 K on 14 crystals of layers or chains, and none of molecules, it was typically a factor of 1.4 from the measured value, and mostly too high."}, "notes": ["Te and S are ordered here on sites with like surroundings, over which a real sample may mix them at random. The conductivity is the ordered model's. Scattering by disorder is left out, so the disordered alloy's may be several times lower, above all where it mixes unlike masses.", "The conductivity is a mean over directions, for the perfect lattice as it is at 0 K, whether or not that survives to this temperature.", "The force constants were fitted to the forces in 178 randomly displaced supercells, with Born charges found by perturbation theory with r²SCAN.", "Across weak bonds the value is the least sure: in three layered crystals, other random supercells moved it by 11 to 24%, and the ratio of the best direction to the worst by up to 37%.", "The strongest bonds set the cubic forces' share, which says little of a loosely held atom.", "The carriers' medians are weighted by the heat that each mode carries, and that of the free path needn't be the product of the other two. These medians follow whichever modes still carry the heat, so more scattering can raise them.", "The carriers' speed along a direction is only its part that way, and the figures that name no direction are of the mean.", "Branches are counted from the lowest at each wavevector.", "The phonons' mesh has 1,275 wavevectors, and a listed mode's share of the heat is that of all its equivalent wavevectors together. The modes nearest Γ also stand for the longer waves that the mesh misses, so their shares, and those of the lowest frequencies, depend on the mesh.", "Tunnelling between branches is in the conductivity, and is left out of the shares of the heat and of the medians.", "An element's sites are numbered in the order in which the structure lists them.", "Wavevectors q are in the reciprocal axes of the conventional cell.", "The values leave out spin–orbit coupling.", "The remaining notes are on the crystal's structure and ground state.", "Without spin–orbit coupling, a narrow gap in r²SCAN+rVV10 of a compound of Sb, Te, Hg or Tl can be too wide as well as too narrow."], "values": {"conductivity_W_per_m_K": 1.2, "conductivity_by_axis_W_per_m_K": {"a": 0.95, "b": 2.2, "c": 0.57}, "isotopically_pure_conductivity_W_per_m_K": 1.3, "conductivity_in_100_nm_grains_W_per_m_K": 1.0, "conductivity_by_axis_within_one_100_nm_grain_W_per_m_K": {"a": 0.79, "b": 1.9, "c": 0.43}, "frequency_below_which_heat_is_carried_in_100_nm_grains_cm-1": {"50%": 46, "90%": 104}, "percent_of_heat_by_the_lowest_three_branches_in_100_nm_grains": 49, "lattice_thermal_diffusivity_mm2_per_s": 0.84, "isochoric_heat_capacity_MJ_per_m3_K": 1.48, "heat_carriers": {"median_free_path_nm": 8.5, "median_speed_km_per_s": 1.4, "median_lifetime_ps": 6.4, "percent_of_heat_capacity_that_carries_half_the_heat": 2.2}, "heat_carriers_along_the_best_direction": {"median_speed_km_per_s": 1.2, "median_lifetime_ps": 5.7, "percent_of_heat_capacity_that_carries_half_the_heat": 2.3}, "heat_carriers_along_the_worst_direction": {"median_speed_km_per_s": 1.3, "median_lifetime_ps": 17, "percent_of_heat_capacity_that_carries_half_the_heat": 0.14}, "frequency_below_which_heat_is_carried_cm-1": {"50%": 39, "90%": 96}, "percent_of_heat_by_frequency_cm-1": {"0 to 20": 25, "20 to 40": 27, "40 to 60": 19, "60 to 80": 15, "80 to 100": 6, "100 to 120": 1, "120 to 140": 2, "140 to 160": 1, "over 160": 5}, "percent_of_heat_by_branch": {"1": 19, "2": 21, "3": 17, "4": 4, "5": 8, "6": 6, "7 to 24": 24}, "modes_that_carry_the_most_heat": [{"branch": 3, "at": "q = (0, 1/17, 0)", "equivalent_wavevectors": 2, "frequency_cm-1": 18, "speed_km_per_s": 3.6, "lifetime_ps": 51, "percent_of_heat": 3.0}, {"branch": 1, "at": "q = (1/15, 1/17, 0)", "equivalent_wavevectors": 4, "frequency_cm-1": 8, "speed_km_per_s": 1.7, "lifetime_ps": 66, "percent_of_heat": 1.7}, {"branch": 2, "at": "q = (1/15, 0, 0)", "equivalent_wavevectors": 2, "frequency_cm-1": 12, "speed_km_per_s": 2.4, "lifetime_ps": 56, "percent_of_heat": 1.5}, {"branch": 3, "at": "q = (0, 1/17, 1/5)", "equivalent_wavevectors": 4, "frequency_cm-1": 24, "speed_km_per_s": 3.0, "lifetime_ps": 17, "percent_of_heat": 1.4}, {"branch": 3, "at": "q = (1/15, 1/17, 0)", "equivalent_wavevectors": 4, "frequency_cm-1": 25, "speed_km_per_s": 3.5, "lifetime_ps": 13, "percent_of_heat": 1.3}, {"branch": 1, "at": "q = (0, 1/17, 0)", "equivalent_wavevectors": 2, "frequency_cm-1": 8, "speed_km_per_s": 1.8, "lifetime_ps": 80, "percent_of_heat": 1.3}, {"branch": 1, "at": "q = (0, 0, 1/5)", "equivalent_wavevectors": 2, "frequency_cm-1": 11, "speed_km_per_s": 1.8, "lifetime_ps": 62, "percent_of_heat": 1.2}, {"branch": 3, "at": "q = (0, 0, 1/5)", "equivalent_wavevectors": 2, "frequency_cm-1": 18, "speed_km_per_s": 2.9, "lifetime_ps": 21, "percent_of_heat": 1.1}], "heat_capacity_weighted_anharmonic_linewidth_percent_of_frequency": 2.8, "cubic_forces_at_classical_thermal_displacements_percent_of_harmonic": 22, "four_phonon_percent_of_heat_carrying_phonons_scattering": 14, "tunnelling_percent_of_conductivity": 9}, "structure": {"cell": {"a": 4.664, "b": 4.065, "c": 11.295, "beta": 90.16}, "sites": [["Sn", "1a", 0, 0, 0], ["Sn", "1a", 0.1955, 0, 0.4691], ["Sn", "1b", 0.4037, 0.5, 0.7254], ["Sn", "1b", 0.702, 0.5, 0.2116], ["Te", "1a", 0.8493, 0, 0.7415], ["S", "1a", 0.3414, 0, 0.2413], ["S", "1b", 0.351, 0.5, 0.9572], ["S", "1b", 0.8361, 0.5, 0.4359]], "relaxed_in": "r²SCAN+rVV10", "starting_structure": "a calculated one, made by putting other elements into a structure from the Materials Project or the Crystallography Open Database and relaxing it with the learned potential PET-OMat"}, "ground_state": {"method": "r²SCAN+rVV10", "program": "dft", "energy_above_hull_meV_per_atom": 32, "magnetic_order": "none"}, "notes_on_the_results": {"notes": ["The conductivity would be 17% higher without four-phonon scattering, and 4% lower in the relaxation-time approximation.", "Our own correction for the longest sound waves, which phono3py's mesh samples poorly, gives 9% of the conductivity.", "The grains' walls are taken to scatter every phonon. The conductivity in grains includes 0.11 W/(m K) of tunnelling, which was calculated again with the walls' scattering added to the modes' widths. The values by axis within one grain include tunnelling.", "Tunnelling isn't calculated again for the mean values without four-phonon scattering and with one isotope of each element, but is held at 0.11 W/(m K).", "By the fitted force constants, the lowest optical mode at Γ is 37 cm⁻¹, moving the atoms mostly along a, with 78% of its kinetic energy on Sn (29% on Sn2 and 19% on Sn3), 11% on Te and 10% on S; and the lowest mode of the waves that double the cell, at q = (0, 0, 1/2), is 22 cm⁻¹, moving the atoms mostly along b, with 67% of its kinetic energy on Sn (22% on Sn3 and 21% on Sn1), 22% on Te and 11% on S. Under 40 cm⁻¹ the fit can be off by tens of cm⁻¹, and can hide a weak instability. A mode can be low because its atoms are heavy, so these shares needn't show which atom is held most loosely.", "A separate calculation of its harmonic spectrum, by frozen waves, found no imaginary mode at its own wavevectors."]}, "run_times": {"this_property": ["Drawing of randomly displaced supercells: 2 s on 4 vCPUs (AMD EPYC).", "r²SCAN+rVV10 single point, 144 runs: from 11 s (24 atoms, 12 k-points) to 2.5 min (32 atoms, 18 k-points) on 4 vCPUs, summing to 2.0 h.", "r²SCAN+rVV10 single point, 9 runs (40 atoms): from 3 s (16 k-points) to 4 s (18 k-points) on one H100 GPU, summing to 31 s.", "r²SCAN+rVV10 single point, 29 runs: from 6 s (24 atoms, 24 k-points) to 26 s (40 atoms, 24 k-points) on 16 vCPUs, summing to 7.0 min.", "r²SCAN DFPT permittivity and Born charges with their ground state (8 atoms, 100 k-points, 440-point k-mesh for the density and further k-points of its own for the field's response): 14 min on 4 vCPUs (Intel Xeon 6975P-C).", "phono3py and FourPhonon, phonon Boltzmann transport with three-phonon scattering and randomly sampled four-phonon processes, after a fit of force constants to given forces (8 atoms, 1,275 three-phonon q-points): 5.6 min on 16 vCPUs (Intel Xeon).", "Together these used 12 vCPU-hours and 31 s of an H100."]}}